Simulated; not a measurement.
{"formula": "ZrTi2C2", "space_group": "R-3m", "property": "electric field gradients and quadrupole couplings", "method": {"name": "r²SCAN", "program": "dft", "known_error": "In our tests on 74 crystals, 83 quadrupole couplings of various elements lay typically 10% from the measured ones, and within 25% four times in five, though small ones can be far off."}, "notes": ["The gradients are for atoms at rest. Vzz is the tensor's principal value of largest size. A coupling is the size of eQVzz/h, for the isotope's tabulated quadrupole moment Q (Stone, IAEA, INDC(NDS)-0833, 2021)."], "caution": "Some of these results are doubtful; see the notes after them.", "structure": {"cell": {"a": 3.184, "c": 22.965}, "sites": [["Zr", "3a", 0, 0, 0], ["Ti", "6c", 0, 0, 0.2246], ["C", "6c", 0, 0, 0.3973]], "relaxed_in": "r²SCAN", "starting_structure": "a calculated one from the Alexandria database"}, "values": {"sites": {"Zr": {"Vzz_1e21_V_per_m2": -0.52, "asymmetry": 0.0, "isotope": "91Zr", "quadrupole_coupling_size_MHz": 2.21, "highest_NQR_line_MHz": 0.662}, "Ti": {"Vzz_1e21_V_per_m2": 1.75, "asymmetry": 0.0, "Vzz_axis": "along c", "isotope": "49Ti", "quadrupole_coupling_size_MHz": 10.5, "highest_NQR_line_MHz": 2.24}, "C": {"Vzz_1e21_V_per_m2": 0.4, "asymmetry": 0.0}}}, "ground_state": {"method": "r²SCAN", "program": "dft", "energy_above_hull_meV_per_atom": 96, "magnetic_order": "none"}, "notes_on_the_results": {"notes": ["At Zr and C, a coarser mesh of k-points may change the gradient by up to a quarter, or by 0.04 × 10²¹ V/m² where it is small."]}, "run_times": {"this_property": ["r²SCAN single point with electric field gradients (5 atoms, 8,000 k-points): 11 s on 16 vCPUs (AMD EPYC).", "r²SCAN single point with electric field gradients (5 atoms, 3,200 k-points): 13 s on 4 vCPUs (AMD EPYC).", "Together these used 3.8 vCPU-minutes."]}}